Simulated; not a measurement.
{"material": "Zn on ZnS(110)", "family": "semiconductors under one contact", "design": {"semiconductor": "ZnS", "face": "(110)", "contact": "Zn"}, "name": "Zn on ZnS(110)", "semiconductor": "ZnS", "semiconductor_face": "(110)", "contact": "Zn", "contact_structure": "hcp", "contact_space_group": "P6_3/mmc", "spin": "none, so any magnetic order is left out", "terminating_element": null, "segregated_element": null, "method": "Periodic cells of alternating semiconductor and contact, each with two interfaces and its own orientation of the contact, which takes the strain. The learned potential PET-MAD chose each cell's endings and arrangement. Our DFT code then relaxed all but the semiconductor's middle in r²SCAN (PAW, 480 eV). A barrier joins r²SCAN's Fermi level to the bulk's HSE06 band edges through the electrostatic potential in that middle, with spin–orbit coupling in the valence edge. It and the interface energy are means of the cell's two interfaces. The interface energy is against the bulk semiconductor and the strained contact, whose strain energy is the learned potential's, at the chemical potentials given, which are in the middle of any range that is left free, and against the pure element for any added atoms. That with no reservoir has each cell at the potentials that favour it least, of those that the two crystals allow. A relaxation has settled once its forces are under 0.12 eV/Å and the next step promises under 0.03 eV, or once they are under 0.35 eV/Å and two steps have gained under 0.03 eV.", "check_against_measurements": {"summary": "The calculated electron barriers were compared with 84 published values, for cleanly laid metals and a few silicides on 16 semiconductors, and their difference between two semiconductors under one contact was 0.42 eV off (root mean square), or 0.38 eV without two partly finished cases. Diamond, SiC, GaN and ZnO were then set aside, as their barriers had been 0.6 to 1.2 eV off in separate checks of changing the contact, and on the other eleven it was 0.30 eV off, against 0.58 eV for predicting none, with barriers that were 0.16 eV too low on average, and nearly 0.4 eV on ZnS, ZnTe and CdTe. The difference between two contacts on one III–V crystal was worse than predicting none, and so was that between two nitrides or other such compounds on Si or Ge. On Ge, counting a later comparison, six of the seven contacts that were calculated under 0.35 eV measure 0.49 to 0.60. The ordered alloys, InAs, GaSb, AlSb, AlP, BP, BAs, BeTe, CdSe, the polar faces of CdS, compound contacts on any of these but Si and Ge, hole barriers, interface energies and the effect of changing the face are unchecked.", "properties": {"electron barrier": {"bar": "missed, with an error in a change of 0.42 eV, against a bar of 0.40 and 1.50 for predicting no change, once two partly finished cases are counted", "least_change_taken_as_resolved": "0.45 eV"}}, "failed": {"a barrier's change between two contacts on one III–V crystal": "an error in a change of 0.22 eV, against a bar of 0.40 and 0.17 for predicting no change", "a barrier's change between two nitrides or other such compounds on Si or Ge": "an error in a change of 0.36 eV, against a bar of 0.40 and 0.26 for predicting no change"}}, "notes": ["every interface is clean and at 0 K; the search lets the outer 3 to 4 Å of each crystal mix, which for a reactive metal can take up most or all of the contact, as that may be only 11 Å thick", "the search is short and can miss the lowest arrangement, and the barriers have no image lowering or band bending", "the k-mesh is shifted to leave out the zone's centre, so states at a band's very edge aren't sampled; a negative barrier means that the Fermi level lies in the band, and its size is rough", "VASP supplied the band edges' small steps from the k-mesh to the true extrema, and the spin–orbit shift"], "caution": "Some of these results are doubtful; see the notes after them.", "electron_barrier_eV": 1.3, "hole_barrier_eV": 2.05, "hse06_band_gap_eV": 3.36, "interface_energy_J_per_m2": 0.81, "interface_energy_with_no_reservoir_J_per_m2": 0.81, "values_are": "means over the cells", "cells_without_a_result": 0, "barrier_standard_error_eV": 0.09, "barrier_standard_error_is": "from these cells' scatter", "chemical_potentials_against_the_elements_eV": {"Zn": 0.0, "S": -1.96}, "cells": [{"contact_face": "(0001)", "contact_strains_percent": [-0.1, -6.3], "area_angstrom2": 61.6, "formula": "S39Zn105", "electron_barrier_eV": 1.5, "hole_barrier_eV": 1.85, "interface_energy_J_per_m2": 0.64, "k_mesh": [4, 4, 1], "largest_force_eV_per_angstrom": 0.063, "relaxation_settled": true, "thickest_mixed_layer_angstrom": 0.0, "contact_atoms": 66, "contact_atoms_over_3.6_angstrom_from_the_semiconductors": 44, "structure_from_the_learned_potential": {"lattice_angstrom": [[3.81, 5.388, 0.0], [-7.62, 5.388, 0.0], [1.51, -3.137, 40.967]], "species": ["Zn", "Zn", "Zn", "Zn", "Zn", "Zn", "Zn", "Zn", "Zn", "Zn", "Zn", "Zn", "Zn", "Zn", "Zn", "Zn", "Zn", "Zn", "Zn", "Zn", "Zn", "Zn", "Zn", "Zn", "Zn", "S", "S", "S", "S", "S", "S", "Zn", "Zn", "Zn", "Zn", "Zn", "Zn", "S", "S", "S", "S", "S", "S", "Zn", "Zn", "Zn", "S", "S", "S", "Zn", "Zn", "Zn", "S", "S", "S", "Zn", "Zn", "Zn", "S", "S", "S", "Zn", "Zn", "Zn", "S", "S", "S", "Zn", "Zn", "Zn", "S", "S", "S", "Zn", "Zn", "Zn", "S", "S", "S", "Zn", "Zn", "Zn", "S", "S", "S", "Zn", "Zn", "Zn", "Zn", "Zn", "Zn", "S", "S", "S", "S", "S", "S", "Zn", "Zn", "Zn", "Zn", "Zn", "Zn", "Zn", "Zn", "Zn", "Zn", "Zn", "Zn", "Zn", "Zn", "Zn", "Zn", "Zn", "Zn", "Zn", "Zn", "Zn", "Zn", "Zn", "Zn", "Zn", "Zn", "Zn", "Zn", "Zn", "Zn", "Zn", "Zn", "Zn", "Zn", "Zn", "Zn", "Zn", "Zn", "Zn", "Zn", "Zn", "Zn", "Zn", "Zn", "Zn", "Zn", "Zn"], "cartesian_positions_angstrom": [[-3.077, 9.848, -17.132], [0.089, 3.95, -17.02], [-2.432, 4.955, -17.173], [-4.435, 3.392, -16.77], [-5.126, 8.267, -16.718], [-2.039, 2.38, -16.559], [-2.749, 7.362, -16.335], [0.39, 1.436, -16.255], [-4.768, 5.791, -16.048], [-0.352, 6.272, -16.092], [2.173, 5.295, -15.926], [-1.354, 4.304, -14.609], [-1.968, 9.253, -14.504], [1.239, 3.344, -14.44], [-3.323, 2.694, -14.135], [-3.955, 7.644, -13.912], [-0.908, 1.812, -13.929], [-1.622, 6.71, -13.766], [-6.08, 6.307, -13.681], [3.35, 4.769, -13.479], [-3.652, 5.169, -13.419], [0.733, 5.649, -13.277], [-5.748, 7.989, -11.553], [-1.898, 2.703, -11.568], [-1.92, 8.044, -11.501], [0.05, 4.113, -11.448], [-3.818, 4.045, -11.337], [-3.856, 9.363, -11.28], [1.92, 6.779, -9.599], [-1.889, 6.729, -9.553], [-5.733, 6.719, -9.573], [0.03, 5.403, -9.509], [-3.832, 10.794, -9.457], [-3.804, 5.415, -9.467], [-1.902, 8.083, -7.636], [-5.718, 8.074, -7.651], [-1.9, 2.708, -7.651], [0.012, 4.05, -7.625], [-3.815, 9.421, -7.596], [-3.81, 4.046, -7.602], [-1.903, 6.74, -5.724], [-5.716, 6.74, -5.729], [-1.903, 1.359, -5.736], [-3.809, 5.396, -5.702], [-7.621, 5.394, -5.703], [0.005, 5.393, -5.712], [-3.81, 4.041, -3.81], [-3.81, 9.429, -3.81], [0.0, 4.041, -3.81], [-1.905, 8.082, -3.81], [-5.715, 8.082, -3.81], [-1.905, 2.694, -3.81], [-1.905, 6.735, -1.905], [-5.715, 6.735, -1.905], [-1.905, 1.347, -1.905], [-3.81, 5.388, -1.905], [-3.81, 10.776, -1.905], [0.0, 5.388, -1.905], [-3.81, 4.041, 0.0], [-3.81, 9.429, 0.0], [0.0, 4.041, 0.0], [-1.905, 8.082, 0.0], [-5.715, 8.082, 0.0], [-1.905, 2.694, 0.0], [-1.905, 6.735, 1.905], [-5.715, 6.735, 1.905], [-1.905, 1.347, 1.905], [-3.81, 5.388, 1.905], [-7.62, 5.388, 1.905], [0.0, 5.388, 1.905], [-3.81, 4.041, 3.81], [-3.81, 9.429, 3.81], [0.0, 4.041, 3.81], [-1.905, 8.082, 3.81], [-5.715, 8.082, 3.81], [-1.905, 2.694, 3.81], [-1.903, 6.739, 5.724], [-5.718, 6.738, 5.729], [-1.904, 1.356, 5.735], [-3.81, 5.396, 5.703], [-7.622, 5.391, 5.708], [0.004, 5.391, 5.714], [-3.812, 4.041, 7.596], [-3.818, 9.416, 7.6], [0.007, 4.047, 7.625], [-1.902, 2.702, 7.651], [-1.904, 8.079, 7.638], [-5.723, 8.07, 7.654], [-3.809, 5.415, 9.458], [-3.837, 10.782, 9.47], [0.024, 5.396, 9.511], [-1.894, 6.724, 9.556], [-5.739, 6.711, 9.574], [1.915, 6.768, 9.597], [-3.864, 9.351, 11.293], [-3.82, 4.036, 11.322], [0.045, 4.091, 11.437], [-1.924, 8.045, 11.499], [-1.9, 2.694, 11.558], [-5.748, 7.968, 11.564], [0.683, 5.612, 13.285], [-3.696, 5.17, 13.394], [3.309, 4.736, 13.497], [-6.127, 6.287, 13.683], [-1.667, 6.692, 13.761], [-4.006, 7.614, 13.993], [-0.948, 1.775, 13.942], [-3.359, 2.669, 14.05], [1.182, 3.326, 14.423], [-1.998, 9.23, 14.471], [-1.389, 4.282, 14.581], [2.138, 5.281, 15.982], [-0.343, 6.216, 16.086], [-4.8, 5.772, 16.065], [-2.749, 7.314, 16.358], [0.368, 1.42, 16.308], [-2.041, 2.369, 16.471], [-5.121, 8.254, 16.651], [-4.431, 3.348, 16.665], [0.129, 3.932, 17.136], [-2.398, 4.893, 17.102], [-3.056, 9.81, 17.138], [-3.535, 5.526, 19.411], [-3.877, 7.993, 18.888], [1.374, 3.475, 19.722], [-1.102, 4.509, 19.676], [-5.577, 3.995, 19.721], [3.404, 5.035, 19.555], [1.005, 5.901, 18.934], [-1.45, 6.949, 18.72], [-5.936, 6.433, 18.714], [-0.739, 2.075, 18.789], [-3.174, 3.043, 18.94], [-2.362, 4.9, 22.03], [-2.704, 7.375, 21.253], [-5.092, 8.224, 22.333], [0.033, 3.847, 22.264], [-4.42, 3.301, 22.298], [-3.061, 9.773, 22.103], [2.153, 5.374, 21.887], [-0.238, 6.332, 21.41], [-4.75, 5.812, 21.65], [0.474, 1.493, 21.262], [-2.024, 2.482, 21.293]]}, "structure_relaxed_in_r2scan": {"lattice_angstrom": [[3.81, 5.388, 0.0], [-7.62, 5.388, 0.0], [1.493, -3.117, 40.938]], "species": ["Zn", "Zn", "Zn", "Zn", "Zn", "Zn", "Zn", "Zn", "Zn", "Zn", "Zn", "Zn", "Zn", "Zn", "Zn", "Zn", "Zn", "Zn", "Zn", "Zn", "Zn", "Zn", "Zn", "Zn", "Zn", "S", "S", "S", "S", "S", "S", "Zn", "Zn", "Zn", "Zn", "Zn", "Zn", "S", "S", "S", "S", "S", "S", "Zn", "Zn", "Zn", "S", "S", "S", "Zn", "Zn", "Zn", "S", "S", "S", "Zn", "Zn", "Zn", "S", "S", "S", "Zn", "Zn", "Zn", "S", "S", "S", "Zn", "Zn", "Zn", "S", "S", "S", "Zn", "Zn", "Zn", "S", "S", "S", "Zn", "Zn", "Zn", "S", "S", "S", "Zn", "Zn", "Zn", "Zn", "Zn", "Zn", "S", "S", "S", "S", "S", "S", "Zn", "Zn", "Zn", "Zn", "Zn", "Zn", "Zn", "Zn", "Zn", "Zn", "Zn", "Zn", "Zn", "Zn", "Zn", "Zn", "Zn", "Zn", "Zn", "Zn", "Zn", "Zn", "Zn", "Zn", "Zn", "Zn", "Zn", "Zn", "Zn", "Zn", "Zn", "Zn", "Zn", "Zn", "Zn", "Zn", "Zn", "Zn", "Zn", "Zn", "Zn", "Zn", "Zn", "Zn", "Zn", "Zn", "Zn"], "cartesian_positions_angstrom": [[-3.063, 9.849, -17.136], [0.08, 3.945, -17.027], [-2.434, 4.948, -17.181], [-4.446, 3.387, -16.76], [-5.114, 8.274, -16.693], [-2.029, 2.391, -16.529], [-2.722, 7.346, -16.371], [0.399, 1.432, -16.247], [-4.766, 5.79, -16.05], [-0.349, 6.271, -16.06], [2.176, 5.294, -15.904], [-1.364, 4.303, -14.584], [-1.969, 9.239, -14.454], [1.187, 3.329, -14.44], [-3.368, 2.69, -14.173], [-4.001, 7.638, -14.043], [-0.942, 1.79, -13.917], [-1.647, 6.714, -13.707], [-6.094, 6.305, -13.643], [3.371, 4.745, -13.459], [-3.664, 5.164, -13.45], [0.717, 5.628, -13.296], [-5.758, 7.954, -11.544], [-1.882, 2.744, -11.564], [-1.897, 8.062, -11.492], [0.071, 4.14, -11.454], [-3.807, 4.077, -11.352], [-3.867, 9.317, -11.27], [1.928, 6.795, -9.6], [-1.88, 6.743, -9.54], [-5.743, 6.706, -9.548], [0.037, 5.417, -9.515], [-3.842, 10.776, -9.476], [-3.796, 5.429, -9.476], [-1.9, 8.091, -7.634], [-5.721, 8.073, -7.648], [-1.896, 2.715, -7.655], [0.014, 4.058, -7.626], [-3.818, 9.42, -7.591], [-3.806, 4.052, -7.603], [-1.901, 6.741, -5.721], [-5.717, 6.739, -5.723], [-1.902, 1.364, -5.736], [-3.808, 5.398, -5.704], [-7.623, 5.394, -5.705], [0.006, 5.395, -5.714], [-3.81, 4.041, -3.81], [-3.81, 9.429, -3.81], [0.0, 4.041, -3.81], [-1.905, 8.082, -3.81], [-5.715, 8.082, -3.81], [-1.905, 2.694, -3.81], [-1.905, 6.735, -1.905], [-5.715, 6.735, -1.905], [-1.905, 1.347, -1.905], [-3.81, 5.388, -1.905], [-3.81, 10.776, -1.905], [0.0, 5.388, -1.905], [-3.81, 4.041, 0.0], [-3.81, 9.429, 0.0], [0.0, 4.041, 0.0], [-1.905, 8.082, 0.0], [-5.715, 8.082, 0.0], [-1.905, 2.694, 0.0], [-1.905, 6.735, 1.905], [-5.715, 6.735, 1.905], [-1.905, 1.347, 1.905], [-3.81, 5.388, 1.905], [-7.62, 5.388, 1.905], [0.0, 5.388, 1.905], [-3.81, 4.041, 3.81], [-3.81, 9.429, 3.81], [0.0, 4.041, 3.81], [-1.905, 8.082, 3.81], [-5.715, 8.082, 3.81], [-1.905, 2.694, 3.81], [-1.902, 6.74, 5.72], [-5.72, 6.738, 5.725], [-1.903, 1.359, 5.734], [-3.81, 5.398, 5.703], [-7.624, 5.39, 5.71], [0.004, 5.392, 5.715], [-3.808, 4.046, 7.595], [-3.821, 9.416, 7.599], [0.008, 4.052, 7.625], [-1.901, 2.707, 7.655], [-1.902, 8.086, 7.638], [-5.725, 8.07, 7.654], [-3.798, 5.429, 9.462], [-3.847, 10.766, 9.49], [0.025, 5.408, 9.516], [-1.886, 6.742, 9.545], [-5.748, 6.7, 9.554], [1.919, 6.781, 9.598], [-3.874, 9.325, 11.301], [-3.815, 4.064, 11.322], [0.06, 4.11, 11.446], [-1.907, 8.053, 11.513], [-1.9, 2.738, 11.551], [-5.755, 7.946, 11.551], [0.654, 5.584, 13.307], [-3.713, 5.146, 13.423], [3.322, 4.716, 13.51], [-6.131, 6.276, 13.676], [-1.689, 6.684, 13.704], [-4.037, 7.608, 14.06], [-0.974, 1.758, 13.929], [-3.398, 2.662, 14.101], [1.164, 3.321, 14.453], [-1.983, 9.204, 14.435], [-1.398, 4.276, 14.568], [2.136, 5.286, 16.023], [-0.347, 6.222, 16.059], [-4.798, 5.764, 16.11], [-2.724, 7.3, 16.331], [0.393, 1.426, 16.297], [-2.041, 2.38, 16.479], [-5.111, 8.246, 16.663], [-4.456, 3.337, 16.722], [0.109, 3.938, 17.149], [-2.407, 4.898, 17.094], [-3.057, 9.811, 17.115], [-3.529, 5.518, 19.403], [-3.86, 7.989, 18.881], [1.395, 3.464, 19.777], [-1.098, 4.479, 19.656], [-5.554, 3.968, 19.783], [3.42, 5.027, 19.517], [1.012, 5.864, 18.777], [-1.461, 6.936, 18.702], [-5.916, 6.417, 18.72], [-0.73, 2.054, 18.768], [-3.173, 3.015, 18.984], [-2.358, 4.934, 22.002], [-2.74, 7.395, 21.268], [-5.108, 8.224, 22.389], [0.036, 3.891, 22.213], [-4.405, 3.306, 22.316], [-3.066, 9.775, 22.128], [2.132, 5.376, 21.826], [-0.261, 6.386, 21.228], [-4.782, 5.817, 21.596], [0.453, 1.478, 21.235], [-2.027, 2.504, 21.325]]}}, {"contact_face": "(0001)", "contact_strains_percent": [-3.4, -5.3], "area_angstrom2": 82.1, "formula": "S52Zn142", "electron_barrier_eV": 1.26, "hole_barrier_eV": 2.1, "interface_energy_J_per_m2": 0.85, "rough_electron_barriers_at_the_semiconductors_upper_and_lower_faces_from_the_field_in_its_middle_eV": [1.41, 1.1], "k_mesh": [4, 4, 1], "largest_force_eV_per_angstrom": 0.067, "relaxation_settled": true, "thickest_mixed_layer_angstrom": 0.0, "contact_atoms": 90, "contact_atoms_over_3.6_angstrom_from_the_semiconductors": 65, "structure_from_the_learned_potential": {"lattice_angstrom": [[-7.62, 0.0, 0.0], [-3.81, -10.776, 0.0], [-0.02, -2.834, 41.85]], "species": ["Zn", "Zn", "Zn", "Zn", "Zn", "Zn", "Zn", "Zn", "Zn", "Zn", "Zn", "Zn", "Zn", "Zn", "Zn", "Zn", "Zn", "Zn", "Zn", "Zn", "Zn", "Zn", "Zn", "Zn", "Zn", "Zn", "Zn", "Zn", "Zn", "Zn", "Zn", "Zn", "S", "S", "Zn", "S", "S", "Zn", "S", "S", "S", "S", "Zn", "Zn", "Zn", "Zn", "Zn", "Zn", "Zn", "Zn", "S", "S", "S", "S", "S", "S", "S", "S", "Zn", "Zn", "Zn", "Zn", "S", "S", "S", "S", "Zn", "Zn", "Zn", "Zn", "S", "S", "S", "S", "Zn", "Zn", "Zn", "Zn", "S", "S", "S", "S", "Zn", "Zn", "Zn", "Zn", "S", "S", "S", "S", "Zn", "Zn", "Zn", "Zn", "S", "S", "S", "S", "Zn", "Zn", "Zn", "Zn", "S", "S", "S", "S", "Zn", "Zn", "Zn", "Zn", "S", "S", "S", "S", "Zn", "Zn", "Zn", "Zn", "Zn", "Zn", "Zn", "Zn", "S", "S", "S", "S", "S", "S", "Zn", "S", "S", "Zn", "Zn", "Zn", "Zn", "Zn", "Zn", "Zn", "Zn", "Zn", "Zn", "Zn", "Zn", "Zn", "Zn", "Zn", "Zn", "Zn", "Zn", "Zn", "Zn", "Zn", "Zn", "Zn", "Zn", "Zn", "Zn", "Zn", "Zn", "Zn", "Zn", "Zn", "Zn", "Zn", "Zn", "Zn", "Zn", "Zn", "Zn", "Zn", "Zn", "Zn", "Zn", "Zn", "Zn", "Zn", "Zn", "Zn", "Zn", "Zn", "Zn", "Zn", "Zn", "Zn", "Zn", "Zn", "Zn", "Zn", "Zn", "Zn", "Zn", "Zn", "Zn", "Zn"], "cartesian_positions_angstrom": [[-5.717, -5.865, -17.206], [-9.541, -7.868, -17.188], [-8.216, -5.737, -17.09], [-5.715, -1.412, -16.851], [-1.902, -3.589, -17.03], [-3.213, -5.731, -17.074], [-8.249, -9.972, -16.834], [-0.633, -1.414, -17.12], [-5.718, -9.996, -16.598], [-10.802, -9.978, -16.765], [-3.177, -1.412, -17.11], [-4.468, -3.6, -16.744], [-6.963, -3.602, -16.742], [-7.047, -7.798, -16.155], [-4.395, -7.799, -16.159], [-9.522, -6.578, -14.723], [-1.906, -2.011, -14.709], [-5.708, -0.032, -14.478], [-3.162, -4.357, -14.571], [-8.268, -4.352, -14.559], [-6.999, -2.191, -14.294], [-4.43, -2.197, -14.28], [-5.714, -8.738, -14.008], [-3.161, -8.704, -13.94], [-8.267, -8.7, -13.945], [-5.714, -4.315, -13.954], [-4.407, -6.426, -13.728], [-7.025, -6.421, -13.719], [-3.217, -0.1, -13.546], [-0.597, -0.102, -13.545], [-5.713, -2.698, -11.758], [-9.527, -8.131, -11.528], [-3.805, -1.255, -11.42], [-7.62, -1.255, -11.42], [-5.711, -8.079, -11.344], [-3.797, -6.767, -11.384], [-7.633, -6.772, -11.382], [-1.903, -2.369, -10.957], [-5.712, -3.966, -9.698], [-9.522, -9.414, -9.556], [-1.902, -4.073, -9.488], [-5.711, -9.462, -9.499], [-3.86, -5.356, -9.534], [-7.563, -5.357, -9.534], [-3.833, 0.02, -9.47], [-7.589, 0.019, -9.47], [-5.713, -2.716, -7.686], [-9.523, -8.049, -7.648], [-5.713, -8.071, -7.611], [-1.903, -2.695, -7.569], [-3.818, -6.71, -7.637], [-7.607, -6.71, -7.637], [-3.814, -1.359, -7.609], [-7.612, -1.359, -7.609], [-9.524, -9.409, -5.744], [-5.714, -9.43, -5.721], [-5.714, -4.033, -5.751], [-1.904, -4.057, -5.7], [-7.609, -5.39, -5.708], [-3.818, -5.39, -5.708], [-3.816, 0.005, -5.704], [0.009, 0.005, -5.704], [-7.62, -6.735, -3.81], [-3.81, -6.735, -3.81], [-3.81, -1.347, -3.81], [-7.62, -1.347, -3.81], [-5.715, -2.694, -3.81], [-1.905, -2.694, -3.81], [-5.715, -8.082, -3.81], [-9.525, -8.082, -3.81], [-5.715, -4.041, -1.905], [-1.905, -4.041, -1.905], [-5.715, -9.429, -1.905], [-9.525, -9.429, -1.905], [-3.81, 0.0, -1.905], [0.0, 0.0, -1.905], [-3.81, -5.388, -1.905], [-7.62, -5.388, -1.905], [-3.81, -1.347, 0.0], [-7.62, -1.347, 0.0], [-3.81, -6.735, 0.0], [-7.62, -6.735, 0.0], [-5.715, -8.082, 0.0], [-9.525, -8.082, 0.0], [-1.905, -2.694, 0.0], [-5.715, -2.694, 0.0], [-5.715, -9.429, 1.905], [-9.525, -9.429, 1.905], [-1.905, -4.041, 1.905], [-5.715, -4.041, 1.905], [-3.81, -5.388, 1.905], [-7.62, -5.388, 1.905], [0.0, 0.0, 1.905], [-3.81, 0.0, 1.905], [-3.81, -6.735, 3.81], [-7.62, -6.735, 3.81], [-7.62, -1.347, 3.81], [-3.81, -1.347, 3.81], [-1.905, -2.694, 3.81], [-5.715, -2.694, 3.81], [-9.525, -8.082, 3.81], [-5.715, -8.082, 3.81], [-1.906, -4.039, 5.727], [-5.716, -4.045, 5.73], [-9.526, -9.414, 5.739], [-5.716, -9.428, 5.713], [0.004, 0.003, 5.708], [-3.815, 0.003, 5.709], [-7.623, -5.384, 5.711], [-3.808, -5.384, 5.712], [-3.819, -1.384, 7.584], [-7.617, -1.385, 7.583], [-7.62, -6.706, 7.631], [-3.816, -6.705, 7.633], [-5.718, -8.052, 7.602], [-9.528, -8.056, 7.654], [-1.908, -2.719, 7.66], [-5.718, -2.732, 7.668], [-7.608, -0.012, 9.435], [-3.828, -0.011, 9.436], [-7.613, -5.349, 9.533], [-3.822, -5.349, 9.535], [-5.718, -9.485, 9.445], [-9.529, -9.443, 9.549], [-1.908, -4.025, 9.619], [-5.719, -3.99, 9.667], [-7.618, -6.824, 11.339], [-3.824, -6.823, 11.342], [-5.72, -8.221, 11.362], [-3.789, -1.261, 11.379], [-7.656, -1.259, 11.381], [-9.53, -8.17, 11.524], [-5.723, -2.61, 11.622], [-1.912, -2.711, 11.592], [-3.188, 0.131, 13.302], [-0.645, 0.133, 13.303], [-7.029, -6.254, 13.601], [-4.426, -6.252, 13.604], [-3.151, -3.993, 13.756], [-8.295, -3.992, 13.76], [-5.726, -4.077, 13.87], [-5.728, -8.511, 14.045], [-3.186, -8.446, 14.084], [-8.269, -8.446, 14.093], [-9.535, -10.563, 13.818], [-4.461, -1.856, 14.496], [-6.988, -1.853, 14.496], [-1.916, -1.771, 14.537], [-9.538, -6.177, 14.532], [-4.403, -5.092, 16.118], [-7.045, -5.095, 16.124], [-7.004, -9.49, 16.202], [-4.451, -9.486, 16.201], [-9.538, -9.439, 16.536], [-3.169, -2.881, 16.642], [-8.282, -2.884, 16.628], [-5.724, -2.954, 16.673], [-8.234, -7.262, 16.681], [-4.453, -0.698, 17.3], [-6.998, -0.706, 17.275], [-1.914, -5.045, 17.1], [-3.218, -7.259, 16.68], [-5.727, -7.239, 16.878], [-1.917, -0.666, 17.244], [-0.65, -0.486, 19.64], [-3.187, -0.478, 19.676], [-1.916, -2.662, 20.166], [-5.726, -0.522, 19.79], [-4.393, -2.676, 19.061], [-3.186, -4.803, 19.665], [-7.063, -2.681, 19.055], [-5.725, -4.765, 19.715], [-4.464, -6.954, 19.182], [-8.266, -4.806, 19.691], [-6.988, -6.95, 19.188], [-5.722, -9.169, 18.939], [-9.539, -7.001, 18.979], [-8.254, -9.059, 19.872], [-3.209, -9.065, 19.917], [-4.464, -9.119, 22.293], [-6.987, -9.121, 22.236], [-1.914, -0.561, 22.057], [-9.537, -9.013, 22.474], [-4.467, -0.531, 22.352], [-3.217, -2.638, 22.691], [-6.986, -0.524, 22.244], [-5.721, -2.677, 21.594], [-4.461, -4.818, 22.364], [-8.221, -2.623, 22.713], [-6.994, -4.813, 22.36], [-5.732, -6.962, 22.593], [-1.917, -4.804, 22.17], [-8.21, -6.941, 21.606], [-3.248, -6.94, 21.6]]}, "structure_relaxed_in_r2scan": {"lattice_angstrom": [[-7.62, 0.0, 0.0], [-3.81, -10.776, 0.0], [-0.005, -2.954, 41.762]], "species": ["Zn", "Zn", "Zn", "Zn", "Zn", "Zn", "Zn", "Zn", "Zn", "Zn", "Zn", "Zn", "Zn", "Zn", "Zn", "Zn", "Zn", "Zn", "Zn", "Zn", "Zn", "Zn", "Zn", "Zn", "Zn", "Zn", "Zn", "Zn", "Zn", "Zn", "Zn", "Zn", "S", "S", "Zn", "S", "S", "Zn", "S", "S", "S", "S", "Zn", "Zn", "Zn", "Zn", "Zn", "Zn", "Zn", "Zn", "S", "S", "S", "S", "S", "S", "S", "S", "Zn", "Zn", "Zn", "Zn", "S", "S", "S", "S", "Zn", "Zn", "Zn", "Zn", "S", "S", "S", "S", "Zn", "Zn", "Zn", "Zn", "S", "S", "S", "S", "Zn", "Zn", "Zn", "Zn", "S", "S", "S", "S", "Zn", "Zn", "Zn", "Zn", "S", "S", "S", "S", "Zn", "Zn", "Zn", "Zn", "S", "S", "S", "S", "Zn", "Zn", "Zn", "Zn", "S", "S", "S", "S", "Zn", "Zn", "Zn", "Zn", "Zn", "Zn", "Zn", "Zn", "S", "S", "S", "S", "S", "S", "Zn", "S", "S", "Zn", "Zn", "Zn", "Zn", "Zn", "Zn", "Zn", "Zn", "Zn", "Zn", "Zn", "Zn", "Zn", "Zn", "Zn", "Zn", "Zn", "Zn", "Zn", "Zn", "Zn", "Zn", "Zn", "Zn", "Zn", "Zn", "Zn", "Zn", "Zn", "Zn", "Zn", "Zn", "Zn", "Zn", "Zn", "Zn", "Zn", "Zn", "Zn", "Zn", "Zn", "Zn", "Zn", "Zn", "Zn", "Zn", "Zn", "Zn", "Zn", "Zn", "Zn", "Zn", "Zn", "Zn", "Zn", "Zn", "Zn", "Zn", "Zn", "Zn", "Zn", "Zn", "Zn"], "cartesian_positions_angstrom": [[-5.718, -5.847, -17.168], [-9.539, -7.89, -17.259], [-8.23, -5.747, -17.024], [-5.713, -1.407, -16.875], [-1.904, -3.586, -17.005], [-3.204, -5.747, -17.02], [-8.251, -9.964, -16.706], [-0.636, -1.39, -17.074], [-5.718, -9.937, -16.743], [-10.808, -9.973, -16.615], [-3.182, -1.406, -17.109], [-4.469, -3.607, -16.78], [-6.97, -3.604, -16.85], [-7.052, -7.797, -16.171], [-4.398, -7.782, -16.165], [-9.511, -6.586, -14.737], [-1.897, -2.043, -14.695], [-5.7, -0.052, -14.457], [-3.158, -4.381, -14.572], [-8.245, -4.371, -14.601], [-6.986, -2.203, -14.424], [-4.413, -2.196, -14.466], [-5.712, -8.764, -14.064], [-3.158, -8.716, -13.997], [-8.26, -8.725, -13.946], [-5.702, -4.308, -13.923], [-4.391, -6.425, -13.739], [-7.019, -6.432, -13.752], [-3.214, -0.135, -13.532], [-0.592, -0.138, -13.562], [-5.719, -2.679, -11.811], [-9.53, -8.144, -11.6], [-3.803, -1.278, -11.421], [-7.625, -1.263, -11.425], [-5.739, -7.924, -11.02], [-3.819, -6.786, -11.382], [-7.637, -6.759, -11.387], [-1.9, -2.381, -10.974], [-5.715, -3.958, -9.693], [-9.525, -9.402, -9.577], [-1.908, -4.072, -9.488], [-5.721, -9.512, -9.428], [-3.868, -5.349, -9.551], [-7.566, -5.344, -9.542], [-3.872, -0.008, -9.486], [-7.563, -0.0, -9.485], [-5.715, -2.725, -7.688], [-9.524, -8.049, -7.666], [-5.715, -8.071, -7.574], [-1.906, -2.696, -7.572], [-3.822, -6.712, -7.639], [-7.607, -6.711, -7.636], [-3.82, -1.366, -7.6], [-7.612, -1.366, -7.603], [-9.525, -9.406, -5.746], [-5.714, -9.44, -5.701], [-5.714, -4.035, -5.742], [-1.905, -4.057, -5.699], [-7.609, -5.389, -5.71], [-3.82, -5.391, -5.712], [-3.824, 0.004, -5.707], [0.015, 0.003, -5.708], [-7.62, -6.735, -3.81], [-3.81, -6.735, -3.81], [-3.81, -1.347, -3.81], [-7.62, -1.347, -3.81], [-5.715, -2.694, -3.81], [-1.905, -2.694, -3.81], [-5.715, -8.082, -3.81], [-9.525, -8.082, -3.81], [-5.715, -4.041, -1.905], [-1.905, -4.041, -1.905], [-5.715, -9.429, -1.905], [-9.525, -9.429, -1.905], [-3.81, 0.0, -1.905], [0.0, 0.0, -1.905], [-3.81, -5.388, -1.905], [-7.62, -5.388, -1.905], [-3.81, -1.347, 0.0], [-7.62, -1.347, 0.0], [-3.81, -6.735, 0.0], [-7.62, -6.735, 0.0], [-5.715, -8.082, 0.0], [-9.525, -8.082, 0.0], [-1.905, -2.694, 0.0], [-5.715, -2.694, 0.0], [-5.715, -9.429, 1.905], [-9.525, -9.429, 1.905], [-1.905, -4.041, 1.905], [-5.715, -4.041, 1.905], [-3.81, -5.388, 1.905], [-7.62, -5.388, 1.905], [0.0, 0.0, 1.905], [-3.81, 0.0, 1.905], [-3.81, -6.735, 3.81], [-7.62, -6.735, 3.81], [-7.62, -1.347, 3.81], [-3.81, -1.347, 3.81], [-1.905, -2.694, 3.81], [-5.715, -2.694, 3.81], [-9.525, -8.082, 3.81], [-5.715, -8.082, 3.81], [-1.906, -4.033, 5.725], [-5.714, -4.037, 5.73], [-9.524, -9.416, 5.724], [-5.715, -9.42, 5.713], [0.001, 0.008, 5.707], [-3.812, 0.006, 5.71], [-7.621, -5.373, 5.705], [-3.808, -5.375, 5.706], [-3.815, -1.375, 7.586], [-7.614, -1.376, 7.578], [-7.617, -6.688, 7.623], [-3.811, -6.69, 7.625], [-5.715, -8.035, 7.6], [-9.522, -8.039, 7.617], [-1.905, -2.71, 7.663], [-5.715, -2.718, 7.67], [-7.616, -0.021, 9.447], [-3.806, -0.027, 9.464], [-7.594, -5.318, 9.53], [-3.832, -5.312, 9.526], [-5.712, -9.48, 9.425], [-9.52, -9.448, 9.491], [-1.902, -4.006, 9.615], [-5.715, -3.947, 9.672], [-7.552, -6.802, 11.32], [-3.866, -6.782, 11.327], [-5.698, -8.26, 11.367], [-3.767, -1.237, 11.417], [-7.66, -1.226, 11.397], [-9.525, -7.912, 11.201], [-5.724, -2.54, 11.655], [-1.899, -2.706, 11.624], [-3.215, 0.1, 13.385], [-0.608, 0.114, 13.35], [-7.053, -6.258, 13.64], [-4.399, -6.258, 13.649], [-3.156, -3.977, 13.771], [-8.287, -3.981, 13.702], [-5.734, -4.075, 13.869], [-5.724, -8.525, 14.035], [-3.19, -8.434, 14.214], [-8.26, -8.426, 14.24], [-9.536, -10.582, 14.073], [-4.453, -1.894, 14.593], [-7.001, -1.893, 14.576], [-1.909, -1.762, 14.574], [-9.531, -6.167, 14.541], [-4.404, -5.023, 16.148], [-7.049, -5.022, 16.18], [-7.002, -9.433, 16.314], [-4.447, -9.415, 16.351], [-9.531, -9.345, 16.715], [-3.158, -2.847, 16.678], [-8.286, -2.835, 16.674], [-5.725, -2.922, 16.721], [-8.226, -7.182, 16.676], [-4.453, -0.68, 17.272], [-6.994, -0.676, 17.265], [-1.902, -4.999, 17.14], [-3.223, -7.177, 16.664], [-5.724, -7.192, 16.794], [-1.916, -0.627, 17.26], [-0.645, -0.543, 19.636], [-3.18, -0.536, 19.661], [-1.912, -2.709, 20.158], [-5.723, -0.547, 19.711], [-4.387, -2.716, 19.065], [-3.179, -4.869, 19.68], [-7.059, -2.731, 19.055], [-5.722, -4.811, 19.719], [-4.465, -6.992, 19.141], [-8.258, -4.874, 19.746], [-6.98, -6.987, 19.123], [-5.724, -9.195, 19.023], [-9.535, -7.061, 18.973], [-8.235, -9.101, 19.872], [-3.208, -9.109, 19.889], [-4.456, -9.175, 22.269], [-6.984, -9.174, 22.234], [-1.908, -0.612, 22.047], [-9.529, -9.054, 22.42], [-4.462, -0.567, 22.164], [-3.238, -2.674, 22.666], [-6.989, -0.558, 22.102], [-5.726, -2.723, 21.554], [-4.455, -4.843, 22.263], [-8.191, -2.66, 22.677], [-6.991, -4.856, 22.342], [-5.719, -7.009, 22.514], [-1.909, -4.848, 22.159], [-8.208, -6.994, 21.595], [-3.227, -6.99, 21.603]]}}, {"contact_face": "(0001)", "contact_strains_percent": [-0.1, -6.3], "area_angstrom2": 61.6, "formula": "S39Zn105", "electron_barrier_eV": 1.09, "hole_barrier_eV": 2.27, "interface_energy_J_per_m2": 0.82, "k_mesh": [4, 4, 1], "largest_force_eV_per_angstrom": 0.046, "relaxation_settled": true, "thickest_mixed_layer_angstrom": 0.0, "contact_atoms": 66, "contact_atoms_over_3.6_angstrom_from_the_semiconductors": 50, "structure_from_the_learned_potential": {"lattice_angstrom": [[3.81, 5.388, 0.0], [-7.62, 5.388, 0.0], [3.848, 1.878, 41.702]], "species": ["Zn", "Zn", "Zn", "Zn", "Zn", "Zn", "Zn", "Zn", "Zn", "Zn", "Zn", "Zn", "Zn", "Zn", "Zn", "Zn", "Zn", "Zn", "Zn", "Zn", "Zn", "Zn", "Zn", "Zn", "S", "S", "S", "Zn", "S", "S", "S", "Zn", "Zn", "Zn", "Zn", "Zn", "Zn", "S", "S", "S", "S", "S", "S", "Zn", "Zn", "Zn", "S", "S", "S", "Zn", "Zn", "Zn", "S", "S", "S", "Zn", "Zn", "Zn", "S", "S", "S", "Zn", "Zn", "Zn", "S", "S", "S", "Zn", "Zn", "Zn", "S", "S", "S", "Zn", "Zn", "Zn", "S", "S", "S", "Zn", "Zn", "Zn", "S", "S", "S", "Zn", "Zn", "Zn", "Zn", "Zn", "Zn", "S", "S", "S", "Zn", "S", "S", "S", "Zn", "Zn", "Zn", "Zn", "Zn", "Zn", "Zn", "Zn", "Zn", "Zn", "Zn", "Zn", "Zn", "Zn", "Zn", "Zn", "Zn", "Zn", "Zn", "Zn", "Zn", "Zn", "Zn", "Zn", "Zn", "Zn", "Zn", "Zn", "Zn", "Zn", "Zn", "Zn", "Zn", "Zn", "Zn", "Zn", "Zn", "Zn", "Zn", "Zn", "Zn", "Zn", "Zn", "Zn", "Zn", "Zn"], "cartesian_positions_angstrom": [[-2.574, 9.308, -17.088], [-5.119, 8.807, -17.062], [0.764, 5.275, -17.144], [-0.957, 7.258, -17.027], [-1.72, 4.736, -17.356], [-2.303, 2.364, -16.598], [-5.821, 6.385, -17.059], [-3.399, 6.887, -16.746], [-0.554, 0.45, -16.514], [-4.032, 4.466, -16.279], [0.098, 2.935, -16.198], [-1.765, 8.446, -14.654], [1.804, 4.403, -14.7], [0.048, 6.443, -14.655], [-2.393, 5.893, -14.475], [-4.11, 7.83, -14.02], [1.086, 1.936, -13.93], [-3.03, 3.42, -14.022], [-1.372, 1.496, -14.007], [-0.583, 4.155, -13.764], [-3.492, 10.295, -13.706], [-4.796, 5.377, -13.628], [-1.89, 2.701, -11.628], [-5.668, 8.019, -11.508], [-3.85, 4.128, -11.453], [0.057, 4.009, -11.42], [-3.826, 9.466, -11.382], [-1.909, 8.369, -10.956], [1.885, 6.791, -9.646], [-5.71, 6.734, -9.552], [-1.888, 6.686, -9.468], [0.054, 5.374, -9.548], [-3.842, 10.84, -9.495], [-3.826, 5.393, -9.487], [-1.896, 2.693, -7.674], [-5.711, 8.089, -7.632], [-1.913, 8.091, -7.568], [-3.813, 9.449, -7.626], [0.008, 4.047, -7.638], [-3.81, 4.031, -7.615], [-1.903, 6.724, -5.704], [-5.712, 6.742, -5.73], [-1.906, 1.363, -5.749], [-3.814, 5.387, -5.703], [-7.623, 5.398, -5.702], [0.012, 5.382, -5.715], [-3.81, 4.041, -3.81], [-3.81, 9.429, -3.81], [0.0, 4.041, -3.81], [-1.905, 8.082, -3.81], [-5.715, 8.082, -3.81], [-1.905, 2.694, -3.81], [-1.905, 6.735, -1.905], [-5.715, 6.735, -1.905], [-1.905, 1.347, -1.905], [-3.81, 5.388, -1.905], [-3.81, 10.776, -1.905], [0.0, 5.388, -1.905], [-3.81, 4.041, 0.0], [-3.81, 9.429, 0.0], [0.0, 4.041, 0.0], [-1.905, 8.082, 0.0], [-5.715, 8.082, 0.0], [-1.905, 2.694, 0.0], [-1.905, 6.735, 1.905], [-5.715, 6.735, 1.905], [-1.905, 1.347, 1.905], [-3.81, 5.388, 1.905], [-7.62, 5.388, 1.905], [0.0, 5.388, 1.905], [-3.81, 4.041, 3.81], [-3.81, 9.429, 3.81], [0.0, 4.041, 3.81], [-1.905, 8.082, 3.81], [-5.715, 8.082, 3.81], [-1.905, 2.694, 3.81], [-1.903, 6.739, 5.73], [-5.713, 6.749, 5.748], [-1.906, 1.33, 5.698], [-3.813, 5.394, 5.707], [-7.606, 5.382, 5.714], [-0.007, 5.384, 5.705], [-0.005, 4.024, 7.612], [-3.798, 9.434, 7.633], [-3.816, 4.058, 7.632], [-1.919, 2.695, 7.563], [-1.902, 8.082, 7.638], [-5.703, 8.082, 7.672], [-0.028, 5.378, 9.49], [-3.844, 5.446, 9.508], [-3.746, 10.772, 9.535], [1.913, 6.666, 9.453], [-1.903, 6.73, 9.563], [-5.728, 6.8, 9.648], [-1.922, 2.962, 10.932], [-3.823, 4.063, 11.396], [-3.749, 9.406, 11.4], [-0.051, 4.097, 11.445], [-1.871, 8.015, 11.524], [-5.685, 8.086, 11.647], [-0.899, 5.308, 13.546], [-3.401, 4.844, 13.734], [-4.34, 9.508, 13.737], [-5.151, 6.808, 13.952], [-2.656, 7.254, 13.98], [-0.214, 7.756, 14.016], [0.838, 3.339, 14.073], [1.475, 5.849, 14.42], [0.094, 0.98, 14.83], [-1.686, 3.009, 14.704], [-5.734, 4.349, 14.658], [-3.542, 8.378, 16.232], [-0.127, 4.546, 16.235], [-4.194, 5.88, 16.392], [0.665, 6.948, 16.717], [1.685, 2.42, 16.659], [-1.812, 6.434, 17.057], [-0.692, 2.117, 17.362], [2.321, 4.91, 16.887], [-1.129, 8.858, 17.022], [-2.452, 4.018, 17.093], [-6.614, 5.394, 17.258], [-3.731, 2.774, 19.191], [-0.576, 5.752, 20.084], [-1.327, 3.328, 19.841], [-5.47, 4.757, 19.68], [-2.388, 7.701, 19.325], [-3.025, 5.286, 19.346], [0.399, 1.341, 19.742], [-4.163, 9.585, 19.195], [-4.77, 7.222, 20.004], [1.747, 6.17, 19.234], [0.982, 3.736, 18.996], [-2.01, 4.501, 22.132], [1.0, 7.433, 21.664], [0.452, 5.093, 22.788], [-3.789, 6.491, 22.451], [-0.713, 9.394, 22.41], [-1.358, 6.976, 22.339], [2.146, 3.087, 22.569], [-6.226, 5.966, 22.092], [-3.133, 8.865, 21.646], [-0.359, 2.503, 22.308], [2.726, 5.404, 21.69]]}, "structure_relaxed_in_r2scan": {"lattice_angstrom": [[3.81, 5.388, 0.0], [-7.62, 5.388, 0.0], [3.896, 1.815, 41.674]], "species": ["Zn", "Zn", "Zn", "Zn", "Zn", "Zn", "Zn", "Zn", "Zn", "Zn", "Zn", "Zn", "Zn", "Zn", "Zn", "Zn", "Zn", "Zn", "Zn", "Zn", "Zn", "Zn", "Zn", "Zn", "S", "S", "S", "Zn", "S", "S", "S", "Zn", "Zn", "Zn", "Zn", "Zn", "Zn", "S", "S", "S", "S", "S", "S", "Zn", "Zn", "Zn", "S", "S", "S", "Zn", "Zn", "Zn", "S", "S", "S", "Zn", "Zn", "Zn", "S", "S", "S", "Zn", "Zn", "Zn", "S", "S", "S", "Zn", "Zn", "Zn", "S", "S", "S", "Zn", "Zn", "Zn", "S", "S", "S", "Zn", "Zn", "Zn", "S", "S", "S", "Zn", "Zn", "Zn", "Zn", "Zn", "Zn", "S", "S", "S", "Zn", "S", "S", "S", "Zn", "Zn", "Zn", "Zn", "Zn", "Zn", "Zn", "Zn", "Zn", "Zn", "Zn", "Zn", "Zn", "Zn", "Zn", "Zn", "Zn", "Zn", "Zn", "Zn", "Zn", "Zn", "Zn", "Zn", "Zn", "Zn", "Zn", "Zn", "Zn", "Zn", "Zn", "Zn", "Zn", "Zn", "Zn", "Zn", "Zn", "Zn", "Zn", "Zn", "Zn", "Zn", "Zn", "Zn", "Zn", "Zn"], "cartesian_positions_angstrom": [[-2.592, 9.297, -17.089], [-5.118, 8.811, -17.053], [0.75, 5.287, -17.05], [-0.961, 7.265, -17.05], [-1.688, 4.719, -17.435], [-2.297, 2.364, -16.563], [-5.809, 6.38, -16.99], [-3.38, 6.884, -16.682], [-0.581, 0.454, -16.571], [-4.016, 4.449, -16.387], [0.121, 2.91, -16.191], [-1.739, 8.445, -14.645], [1.819, 4.4, -14.663], [0.046, 6.469, -14.61], [-2.397, 5.91, -14.38], [-4.123, 7.829, -14.013], [1.093, 1.919, -13.883], [-2.996, 3.435, -14.096], [-1.348, 1.49, -14.007], [-0.582, 4.17, -13.785], [-3.481, 10.286, -13.685], [-4.774, 5.358, -13.61], [-1.893, 2.673, -11.634], [-5.684, 8.08, -11.51], [-3.856, 4.094, -11.454], [0.016, 4.019, -11.41], [-3.808, 9.463, -11.37], [-1.91, 8.33, -10.984], [1.882, 6.778, -9.62], [-5.711, 6.751, -9.558], [-1.903, 6.676, -9.458], [0.042, 5.374, -9.554], [-3.837, 10.844, -9.504], [-3.839, 5.384, -9.516], [-1.901, 2.696, -7.678], [-5.709, 8.089, -7.644], [-1.916, 8.085, -7.575], [-3.81, 9.449, -7.617], [0.006, 4.044, -7.63], [-3.816, 4.035, -7.614], [-1.905, 6.723, -5.697], [-5.713, 6.744, -5.725], [-1.906, 1.363, -5.74], [-3.818, 5.387, -5.714], [-7.624, 5.399, -5.71], [0.012, 5.383, -5.724], [-3.81, 4.041, -3.81], [-3.81, 9.429, -3.81], [0.0, 4.041, -3.81], [-1.905, 8.082, -3.81], [-5.715, 8.082, -3.81], [-1.905, 2.694, -3.81], [-1.905, 6.735, -1.905], [-5.715, 6.735, -1.905], [-1.905, 1.347, -1.905], [-3.81, 5.388, -1.905], [-3.81, 10.776, -1.905], [0.0, 5.388, -1.905], [-3.81, 4.041, 0.0], [-3.81, 9.429, 0.0], [0.0, 4.041, 0.0], [-1.905, 8.082, 0.0], [-5.715, 8.082, 0.0], [-1.905, 2.694, 0.0], [-1.905, 6.735, 1.905], [-5.715, 6.735, 1.905], [-1.905, 1.347, 1.905], [-3.81, 5.388, 1.905], [-7.62, 5.388, 1.905], [0.0, 5.388, 1.905], [-3.81, 4.041, 3.81], [-3.81, 9.429, 3.81], [0.0, 4.041, 3.81], [-1.905, 8.082, 3.81], [-5.715, 8.082, 3.81], [-1.905, 2.694, 3.81], [-1.908, 6.744, 5.728], [-5.717, 6.754, 5.74], [-1.909, 1.335, 5.695], [-3.818, 5.398, 5.713], [-7.608, 5.388, 5.717], [-0.013, 5.387, 5.713], [-0.015, 4.034, 7.613], [-3.806, 9.439, 7.62], [-3.822, 4.063, 7.626], [-1.928, 2.701, 7.567], [-1.909, 8.087, 7.651], [-5.712, 8.091, 7.676], [-0.053, 5.388, 9.509], [-3.856, 5.446, 9.526], [-3.772, 10.787, 9.529], [1.887, 6.677, 9.445], [-1.925, 6.75, 9.569], [-5.741, 6.798, 9.624], [-1.942, 2.948, 10.957], [-3.841, 4.053, 11.396], [-3.808, 9.445, 11.378], [-0.08, 4.097, 11.449], [-1.934, 8.072, 11.533], [-5.713, 8.1, 11.632], [-0.904, 5.304, 13.565], [-3.397, 4.836, 13.708], [-4.335, 9.513, 13.761], [-5.155, 6.809, 13.889], [-2.678, 7.25, 13.942], [-0.253, 7.767, 14.082], [0.834, 3.361, 14.124], [1.446, 5.869, 14.399], [0.088, 0.989, 14.769], [-1.68, 3.009, 14.726], [-5.741, 4.365, 14.63], [-3.508, 8.371, 16.234], [-0.12, 4.536, 16.339], [-4.202, 5.877, 16.355], [0.668, 6.952, 16.771], [1.687, 2.436, 16.617], [-1.826, 6.434, 17.0], [-0.682, 2.096, 17.34], [2.354, 4.926, 16.857], [-1.126, 8.868, 17.008], [-2.452, 4.017, 17.144], [-6.593, 5.414, 17.251], [-3.734, 2.8, 19.208], [-0.551, 5.74, 20.108], [-1.321, 3.323, 19.806], [-5.458, 4.748, 19.686], [-2.357, 7.69, 19.334], [-3.019, 5.303, 19.387], [0.406, 1.332, 19.734], [-4.144, 9.607, 19.186], [-4.768, 7.24, 19.997], [1.755, 6.196, 19.225], [0.995, 3.74, 18.972], [-1.989, 4.465, 22.124], [1.03, 7.414, 21.685], [0.496, 5.029, 22.74], [-3.767, 6.446, 22.407], [-0.687, 9.355, 22.374], [-1.333, 6.929, 22.364], [2.18, 3.065, 22.657], [-6.217, 5.939, 22.087], [-3.127, 8.842, 21.652], [-0.298, 2.488, 22.258], [2.735, 5.371, 21.62]]}}, {"contact_face": "(10-10)", "contact_strains_percent": [2.8, -4.7], "area_angstrom2": 61.6, "formula": "S39Zn95", "electron_barrier_eV": 1.37, "hole_barrier_eV": 1.99, "interface_energy_J_per_m2": 0.91, "k_mesh": [6, 2, 1], "largest_force_eV_per_angstrom": 0.068, "relaxation_settled": true, "thickest_mixed_layer_angstrom": 0.0, "contact_atoms": 56, "contact_atoms_over_3.6_angstrom_from_the_semiconductors": 40, "structure_from_the_learned_potential": {"lattice_angstrom": [[0.0, 5.388, 0.0], [-11.43, 0.0, 0.0], [-1.05, 1.958, 38.682]], "species": ["Zn", "Zn", "Zn", "Zn", "Zn", "Zn", "Zn", "Zn", "Zn", "Zn", "Zn", "Zn", "Zn", "Zn", "Zn", "Zn", "Zn", "Zn", "Zn", "Zn", "Zn", "S", "S", "S", "S", "S", "S", "Zn", "Zn", "Zn", "Zn", "Zn", "Zn", "S", "S", "S", "S", "S", "S", "Zn", "Zn", "Zn", "S", "S", "S", "Zn", "Zn", "Zn", "S", "S", "S", "Zn", "Zn", "Zn", "S", "S", "S", "Zn", "Zn", "Zn", "S", "S", "S", "Zn", "Zn", "Zn", "S", "S", "S", "Zn", "Zn", "Zn", "S", "S", "S", "Zn", "Zn", "Zn", "S", "S", "S", "Zn", "Zn", "Zn", "Zn", "Zn", "Zn", "S", "S", "S", "S", "S", "S", "Zn", "Zn", "Zn", "Zn", "Zn", "Zn", "Zn", "Zn", "Zn", "Zn", "Zn", "Zn", "Zn", "Zn", "Zn", "Zn", "Zn", "Zn", "Zn", "Zn", "Zn", "Zn", "Zn", "Zn", "Zn", "Zn", "Zn", "Zn", "Zn", "Zn", "Zn", "Zn", "Zn", "Zn", "Zn", "Zn", "Zn", "Zn", "Zn", "Zn", "Zn"], "cartesian_positions_angstrom": [[-9.263, 1.702, -16.457], [-6.742, 2.187, -16.165], [-2.204, 1.908, -16.159], [-4.398, 0.633, -15.812], [-11.509, 0.45, -15.806], [-11.313, 3.1, -15.668], [-4.428, 3.353, -15.619], [-6.606, 4.8, -15.285], [-9.146, 4.582, -15.333], [-2.105, 4.388, -15.034], [-5.769, 1.448, -13.844], [-10.124, 1.614, -13.863], [-3.424, 2.358, -13.587], [-1.246, 1.244, -13.654], [-7.894, 2.785, -13.886], [-11.046, 4.591, -13.525], [-7.991, 0.252, -13.199], [-3.762, 5.229, -13.302], [-5.761, 2.651, -11.612], [-1.886, 2.56, -11.53], [-9.463, 2.585, -11.548], [-7.648, 4.127, -11.395], [-3.82, 4.016, -11.336], [-11.415, 3.932, -11.364], [-5.727, 1.39, -9.592], [-1.902, 1.331, -9.546], [-9.512, 1.345, -9.563], [0.015, 5.394, -9.524], [-3.832, 5.432, -9.463], [-7.606, 5.416, -9.446], [-5.712, 2.697, -7.641], [-1.9, 2.698, -7.637], [-9.529, 2.697, -7.641], [0.003, 4.046, -7.625], [-3.81, 4.045, -7.61], [-7.617, 4.037, -7.601], [-1.9, 1.356, -5.726], [-9.526, 1.357, -5.73], [-5.714, 1.355, -5.73], [-11.427, 0.002, -5.711], [-7.62, 0.009, -5.701], [-3.807, 0.007, -5.702], [-11.43, 4.041, -3.81], [-7.62, 4.041, -3.81], [-3.81, 4.041, -3.81], [-9.525, 2.694, -3.81], [-5.715, 2.694, -3.81], [-1.905, 2.694, -3.81], [-9.525, 1.347, -1.905], [-5.715, 1.347, -1.905], [-1.905, 1.347, -1.905], [-7.62, 0.0, -1.905], [-3.81, 0.0, -1.905], [-11.43, 0.0, -1.905], [-7.62, 4.041, 0.0], [-3.81, 4.041, 0.0], [-11.43, 4.041, 0.0], [-5.715, 2.694, 0.0], [-1.905, 2.694, 0.0], [-9.525, 2.694, 0.0], [-5.715, 1.347, 1.905], [-1.905, 1.347, 1.905], [-9.525, 1.347, 1.905], [-3.81, 0.0, 1.905], [-11.43, 0.0, 1.905], [-7.62, 0.0, 1.905], [-3.81, 4.041, 3.81], [-11.43, 4.041, 3.81], [-7.62, 4.041, 3.81], [-1.905, 2.694, 3.81], [-9.525, 2.694, 3.81], [-5.715, 2.694, 3.81], [-1.901, 1.355, 5.727], [-9.528, 1.357, 5.728], [-5.713, 1.353, 5.727], [-11.429, 0.001, 5.715], [-7.622, 0.01, 5.7], [-3.807, 0.006, 5.703], [-3.81, 4.04, 7.606], [-7.623, 4.039, 7.597], [0.0, 4.044, 7.629], [-9.533, 2.692, 7.645], [-1.897, 2.692, 7.643], [-5.717, 2.7, 7.634], [-3.836, 5.441, 9.442], [-7.605, 5.424, 9.44], [0.008, 5.361, 9.551], [-9.525, 1.329, 9.558], [-1.901, 1.321, 9.552], [-5.725, 1.402, 9.589], [-11.418, 3.877, 11.374], [-3.81, 4.057, 11.338], [-7.658, 4.111, 11.37], [-9.46, 2.553, 11.554], [-1.922, 2.547, 11.536], [-5.754, 2.687, 11.605], [-3.587, 5.446, 13.167], [-8.012, 0.237, 13.151], [-11.272, 4.661, 13.526], [-1.246, 1.377, 13.774], [-3.444, 2.528, 13.646], [-7.93, 2.75, 13.884], [-10.15, 1.541, 13.862], [-5.772, 1.458, 13.788], [-2.149, 4.484, 15.076], [-9.224, 4.589, 15.257], [-6.644, 4.754, 15.244], [0.0, 3.061, 15.601], [-4.416, 3.392, 15.777], [-0.014, 0.349, 16.178], [-4.407, 0.652, 15.684], [-2.178, 1.781, 16.243], [-6.668, 2.108, 16.136], [-9.272, 1.8, 16.323], [-10.139, 3.888, 17.76], [-7.909, 5.3, 17.594], [-1.298, 3.716, 17.839], [-3.591, 2.47, 18.25], [-5.712, 1.066, 18.514], [-1.183, 1.028, 18.561], [-10.037, 1.019, 18.774], [-3.425, 5.153, 17.84], [-5.785, 3.918, 17.904], [-7.981, 2.529, 18.365], [-0.036, 4.282, 19.996], [-8.887, 4.388, 20.116], [-2.118, 2.87, 20.37], [-4.383, 1.64, 20.753], [-6.712, 0.418, 20.853], [-2.272, 5.595, 20.851], [0.064, 1.376, 20.905], [-4.467, 4.393, 20.228], [-6.604, 3.031, 20.393], [-8.852, 1.796, 21.016]]}, "structure_relaxed_in_r2scan": {"lattice_angstrom": [[0.0, 5.388, 0.0], [-11.43, 0.0, 0.0], [-1.159, 1.754, 38.728]], "species": ["Zn", "Zn", "Zn", "Zn", "Zn", "Zn", "Zn", "Zn", "Zn", "Zn", "Zn", "Zn", "Zn", "Zn", "Zn", "Zn", "Zn", "Zn", "Zn", "Zn", "Zn", "S", "S", "S", "S", "S", "S", "Zn", "Zn", "Zn", "Zn", "Zn", "Zn", "S", "S", "S", "S", "S", "S", "Zn", "Zn", "Zn", "S", "S", "S", "Zn", "Zn", "Zn", "S", "S", "S", "Zn", "Zn", "Zn", "S", "S", "S", "Zn", "Zn", "Zn", "S", "S", "S", "Zn", "Zn", "Zn", "S", "S", "S", "Zn", "Zn", "Zn", "S", "S", "S", "Zn", "Zn", "Zn", "S", "S", "S", "Zn", "Zn", "Zn", "Zn", "Zn", "Zn", "S", "S", "S", "S", "S", "S", "Zn", "Zn", "Zn", "Zn", "Zn", "Zn", "Zn", "Zn", "Zn", "Zn", "Zn", "Zn", "Zn", "Zn", "Zn", "Zn", "Zn", "Zn", "Zn", "Zn", "Zn", "Zn", "Zn", "Zn", "Zn", "Zn", "Zn", "Zn", "Zn", "Zn", "Zn", "Zn", "Zn", "Zn", "Zn", "Zn", "Zn", "Zn", "Zn", "Zn", "Zn"], "cartesian_positions_angstrom": [[-9.217, 1.799, -16.438], [-6.65, 2.155, -16.211], [-2.213, 1.914, -16.184], [-4.393, 0.625, -15.81], [-11.526, 0.405, -15.834], [-11.312, 3.064, -15.576], [-4.413, 3.373, -15.555], [-6.6, 4.77, -15.29], [-9.156, 4.678, -15.335], [-2.066, 4.316, -14.962], [-5.771, 1.435, -13.813], [-10.125, 1.566, -13.842], [-3.441, 2.309, -13.561], [-1.232, 1.273, -13.655], [-7.926, 2.756, -14.012], [-11.113, 4.624, -13.491], [-7.948, 0.215, -13.209], [-3.769, 5.177, -13.325], [-5.771, 2.658, -11.613], [-1.911, 2.581, -11.513], [-9.488, 2.576, -11.555], [-7.668, 4.104, -11.399], [-3.838, 4.028, -11.317], [-11.421, 3.916, -11.335], [-5.738, 1.387, -9.586], [-1.908, 1.332, -9.534], [-9.516, 1.338, -9.554], [0.008, 5.391, -9.531], [-3.841, 5.436, -9.462], [-7.612, 5.402, -9.463], [-5.717, 2.694, -7.648], [-1.902, 2.701, -7.639], [-9.533, 2.694, -7.648], [-0.0, 4.045, -7.62], [-3.816, 4.043, -7.602], [-7.622, 4.035, -7.599], [-1.905, 1.353, -5.723], [-9.527, 1.353, -5.725], [-5.716, 1.353, -5.726], [-11.43, 0.002, -5.715], [-7.622, 0.008, -5.706], [-3.811, 0.007, -5.706], [-11.43, 4.041, -3.81], [-7.62, 4.041, -3.81], [-3.81, 4.041, -3.81], [-9.525, 2.694, -3.81], [-5.715, 2.694, -3.81], [-1.905, 2.694, -3.81], [-9.525, 1.347, -1.905], [-5.715, 1.347, -1.905], [-1.905, 1.347, -1.905], [-7.62, 0.0, -1.905], [-3.81, 0.0, -1.905], [-11.43, 0.0, -1.905], [-7.62, 4.041, 0.0], [-3.81, 4.041, 0.0], [-11.43, 4.041, 0.0], [-5.715, 2.694, 0.0], [-1.905, 2.694, 0.0], [-9.525, 2.694, 0.0], [-5.715, 1.347, 1.905], [-1.905, 1.347, 1.905], [-9.525, 1.347, 1.905], [-3.81, 0.0, 1.905], [-11.43, 0.0, 1.905], [-7.62, 0.0, 1.905], [-3.81, 4.041, 3.81], [-11.43, 4.041, 3.81], [-7.62, 4.041, 3.81], [-1.905, 2.694, 3.81], [-9.525, 2.694, 3.81], [-5.715, 2.694, 3.81], [-1.903, 1.36, 5.726], [-9.528, 1.36, 5.725], [-5.715, 1.356, 5.724], [-11.43, 0.006, 5.718], [-7.624, 0.016, 5.7], [-3.807, 0.014, 5.7], [-3.81, 4.052, 7.594], [-7.623, 4.048, 7.589], [0.001, 4.059, 7.628], [-9.536, 2.704, 7.649], [-1.893, 2.709, 7.645], [-5.717, 2.713, 7.635], [-3.838, 5.472, 9.427], [-7.606, 5.44, 9.436], [0.007, 5.38, 9.564], [-9.523, 1.348, 9.549], [-1.899, 1.349, 9.544], [-5.728, 1.425, 9.579], [-11.406, 3.908, 11.374], [-3.804, 4.102, 11.309], [-7.654, 4.128, 11.353], [-9.457, 2.577, 11.557], [-1.919, 2.597, 11.53], [-5.74, 2.729, 11.601], [-3.595, 5.424, 13.172], [-7.955, 0.223, 13.143], [-11.303, 4.696, 13.541], [-1.203, 1.441, 13.749], [-3.432, 2.534, 13.647], [-7.93, 2.735, 13.924], [-10.128, 1.527, 13.827], [-5.755, 1.46, 13.748], [-2.119, 4.511, 15.062], [-9.219, 4.634, 15.22], [-6.608, 4.716, 15.194], [0.01, 3.076, 15.558], [-4.401, 3.385, 15.795], [0.0, 0.383, 16.26], [-4.377, 0.628, 15.618], [-2.179, 1.801, 16.222], [-6.643, 2.078, 16.159], [-9.243, 1.828, 16.279], [-10.132, 3.879, 17.737], [-7.896, 5.265, 17.509], [-1.285, 3.674, 17.869], [-3.613, 2.448, 18.25], [-5.733, 1.031, 18.56], [-1.27, 0.925, 18.598], [-10.064, 0.97, 18.714], [-3.439, 5.128, 17.758], [-5.788, 3.879, 17.934], [-8.007, 2.509, 18.387], [-0.032, 4.254, 20.04], [-8.897, 4.389, 20.138], [-2.121, 2.844, 20.401], [-4.375, 1.648, 20.78], [-6.722, 0.369, 20.956], [-2.276, 5.563, 21.014], [0.053, 1.384, 20.864], [-4.454, 4.435, 20.196], [-6.599, 2.996, 20.4], [-8.886, 1.743, 21.05]]}}], "notes_on_the_results": {"notes": ["in cells 1, 2, 3 and 4 the thin contact has sheared, changed its structure or lost its order, as most atoms in its middle have left its crystal's sites, and the interface energy includes what that gained", "the learned potential has this contact's own cell up to 12% from r²SCAN's, so its choice of cells, and the strain energy that the interface energy rests on, are less sure", "the calculated gap is 0.2 to 0.4 eV narrower than the measured one"]}, "run_times": ["structure search with the learned potential PET-MAD, 4 runs (134 to 194 atoms): 668 to 1,158 s each on 16 vCPUs (AMD EPYC).", "r²SCAN relaxation in our DFT code, 4 runs (134 to 194 atoms): 93 to 334 s each on 16 vCPUs (AMD EPYC, Intel Xeon).", "r²SCAN single point in our DFT code (144 atoms): 839 s on 16 vCPUs (AMD EPYC).", "r²SCAN single point in our DFT code (194 atoms): 231 s on 60 vCPUs (AMD EPYC).", "r²SCAN single point in our DFT code, 2 runs (134 to 144 atoms): 290 to 574 s each on 16 vCPUs (Intel Xeon)."]}